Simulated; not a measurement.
{"material": "amorphous B₀.₅Si₀.₅O₁.₀₇N₀.₄₆ on GaN", "family": "amorphous insulators on GaN and silicon carbide", "design": {"channel": "GaN", "host": "B", "guest": "Si", "share": 0.5, "nitrogen": 0.3}, "what": "one cell of amorphous B₀.₅Si₀.₅O₁.₀₇N₀.₄₆", "formula": "B25N23O53Si25", "method": "Quenched from the melt with the learned potential PET-MAD, which also gave the vibrations, and relaxed with its cell in r²SCAN (our DFT code). The gap with vibrations is from one snapshot, so its difference from the gap at rest is noisy. A gap is at Γ. It passes over one filled level for every 20 anions, and up to as many empty ones that are spread over fewer than ten atoms. The optical permittivity is from r²SCAN in VASP.", "check_against_measurements": {"summary": "Barriers for holes were compared with 18 photoemission values from three groups, mostly of simple oxides on GaN. A change of insulator within one group's values was 0.63 eV off, against 1.03 eV for predicting no change, but among the metal oxides alone it was hardly better than predicting no change. Barriers for electrons failed the same check (1.6 eV off, no better than no change), and oxynitrides, the interface's own dipole and the other properties are unchecked.", "properties": {"barrier for holes": {"bar": "missed, with an error in a change of 0.63 eV, where 0.5 was allowed and predicting no change gives 1.03", "least_change_taken_as_resolved": "0.65 eV"}}, "failed": {"barrier for electrons": "an error in a change of 1.63 eV, against a bar of 0.50 and 1.60 for predicting no change"}}, "known_limit": "Against 12 measured cases on GaN and SiC, ten of this method's conduction edges were within about 0.8 eV, as often high as low. MgO's was about 3 eV too low, and that of an oxide of Al and Ti 1.5 eV too high. So a change in the barrier for electrons between insulators was no better than predicting none.", "caveats": ["By our own rule, a cell is partly crystallised if its cations' strongest Bragg peak is over half a perfect crystal's. Glassy ones have 0.15 to 0.4 of it, and some lie between.", "The hybrid's gaps of these glasses can miss those of real films by about 2 eV either way. Silica's is 9.9 eV against a measured 8.9 (Afanas'ev and Stesmans, 2000), and MgO's barriers on GaN are 2.3 eV for holes and 0.1 for electrons, against a measured 1.2 and 2.8 (Supardan and colleagues, 2019)."], "quench_ps": 14.1, "partly_crystallised": false, "density_g_cm3": 2.096, "optical_permittivity_zz": 2.476, "gap_ev": {"r2scan": 5.045, "hse06": 6.0, "dielectric_dependent_pbe0": 8.111, "dielectric_dependent_pbe0_with_vibrations": 7.509}, "cations": {"B": {"anions_around": 2.88, "median_bond_angstrom": 1.398}, "Si": {"anions_around": 3.96, "median_bond_angstrom": 1.635}}, "largest_force_left_ev_angstrom": 0.039, "structure_from_learned_potential": {"lattice_angstrom": [[11.917, 0.0, 0.0], [0.0, 11.917, 0.0], [0.0, 0.0, 11.917]], "sites_fractional": [["B", 0.5443, 0.0317, 0.0837], ["Si", 0.354, 0.2756, 0.365], ["Si", 0.6288, 0.7474, 0.3055], ["O", 0.7047, 0.9075, 0.6926], ["O", 0.5029, 0.7325, 0.007], ["O", 0.1807, 0.7769, 0.4538], ["B", 0.2728, 0.0486, 0.3453], ["O", 0.1132, 0.7622, 0.2373], ["N", 0.3296, 0.8605, 0.105], ["O", 0.1756, 0.6436, 0.8754], ["Si", 0.0439, 0.8404, 0.1513], ["Si", 0.264, 0.1829, 0.1559], ["O", 0.4171, 0.2019, 0.8339], ["N", 0.1323, 0.1113, 0.6759], ["Si", 0.2777, 0.7115, 0.8224], ["Si", 0.5131, 0.724, 0.8708], ["B", 0.161, 0.894, 0.4621], ["O", 0.3476, 0.4867, 0.9844], ["Si", 0.6367, 0.4437, 0.7812], ["O", 0.0232, 0.9572, 0.2239], ["Si", 0.4219, 0.1943, 0.9684], ["Si", 0.4359, 0.1356, 0.487], ["N", 0.5165, 0.4312, 0.8545], ["B", 0.3113, 0.542, 0.0765], ["N", 0.9117, 0.7937, 0.1144], ["N", 0.6946, 0.9535, 0.9143], ["O", 0.2514, 0.7283, 0.6878], ["O", 0.6762, 0.4504, 0.2432], ["Si", 0.8776, 0.6678, 0.0416], ["N", 0.4984, 0.8587, 0.8207], ["N", 0.3102, 0.1413, 0.4119], ["Si", 0.8103, 0.2044, 0.6004], ["N", 0.7737, 0.9574, 0.1227], ["O", 0.0048, 0.5469, 0.2331], ["O", 0.9973, 0.6184, 0.9998], ["Si", 0.169, 0.3775, 0.7975], ["O", 0.7995, 0.0876, 0.6601], ["N", 0.2913, 0.0506, 0.2174], ["N", 0.0916, 0.4369, 0.9037], ["O", 0.387, 0.5777, 0.1535], ["O", 0.7252, 0.3367, 0.7981], ["B", 0.8016, 0.4133, 0.845], ["Si", 0.636, 0.9729, 0.4161], ["O", 0.4297, 0.5697, 0.3465], ["O", 0.5364, 0.9238, 0.1275], ["Si", 0.4716, 0.8048, 0.1145], ["B", 0.9923, 0.3827, 0.9534], ["B", 0.4402, 0.6206, 0.245], ["N", 0.7531, 0.5234, 0.8211], ["B", 0.2447, 0.848, 0.0087], ["B", 0.016, 0.3012, 0.6002], ["Si", 0.0526, 0.3041, 0.1762], ["O", 0.6625, 0.6339, 0.3714], ["O", 0.6954, 0.0229, 0.3034], ["O", 0.89, 0.9135, 0.6012], ["O", 0.7297, 0.9849, 0.5079], ["O", 0.8555, 0.5264, 0.3644], ["O", 0.1474, 0.3901, 0.2192], ["B", 0.6984, 0.0267, 0.1907], ["O", 0.8944, 0.3772, 0.8973], ["O", 0.5208, 0.0381, 0.45], ["B", 0.8098, 0.8448, 0.1622], ["B", 0.6508, 0.3984, 0.5668], ["O", 0.9559, 0.2936, 0.2715], ["O", 0.2861, 0.4474, 0.7809], ["O", 0.129, 0.1909, 0.1661], ["B", 0.7416, 0.9569, 0.0092], ["B", 0.9556, 0.9169, 0.5193], ["N", 0.1071, 0.3256, 0.6751], ["B", 0.7329, 0.303, 0.4643], ["B", 0.1442, 0.2164, 0.7233], ["N", 0.5073, 0.7229, 0.2276], ["O", 0.4711, 0.0706, 0.0064], ["O", 0.4924, 0.2967, 0.0154], ["O", 0.4135, 0.1396, 0.6197], ["Si", 0.9491, 0.2262, 0.3888], ["O", 0.5996, 0.8447, 0.3945], ["Si", 0.6224, 0.9425, 0.7943], ["O", 0.9972, 0.6605, 0.3957], ["B", 0.0111, 0.9922, 0.3328], ["B", 0.7378, 0.6349, 0.8637], ["N", 0.4031, 0.6397, 0.8273], ["Si", 0.4386, 0.1012, 0.7469], ["Si", 0.7217, 0.5135, 0.3541], ["O", 0.9091, 0.2845, 0.6468], ["O", 0.6249, 0.0964, 0.1325], ["B", 0.1602, 0.0215, 0.6267], ["O", 0.1332, 0.8541, 0.0408], ["B", 0.9498, 0.5793, 0.3294], ["B", 0.5523, 0.385, 0.969], ["O", 0.81, 0.6989, 0.9246], ["B", 0.7703, 0.9741, 0.6192], ["N", 0.3066, 0.5819, 0.5383], ["B", 0.309, 0.9539, 0.1645], ["O", 0.7377, 0.7902, 0.2326], ["O", 0.6053, 0.4598, 0.6465], ["N", 0.6884, 0.4134, 0.4542], ["O", 0.0304, 0.2799, 0.4862], ["Si", 0.1245, 0.7005, 0.3593], ["O", 0.4747, 0.2574, 0.4325], ["O", 0.3411, 0.2677, 0.2293], ["Si", 0.7119, 0.4876, 0.1164], ["O", 0.3542, 0.0012, 0.7889], ["O", 0.9938, 0.3372, 0.0593], ["O", 0.1865, 0.93, 0.576], ["N", 0.2033, 0.5836, 0.3303], ["Si", 0.1391, 0.5255, 0.2172], ["N", 0.6457, 0.4295, 0.0173], ["O", 0.1934, 0.2435, 0.8253], ["N", 0.2924, 0.8357, 0.8953], ["B", 0.3862, 0.9029, 0.8371], ["O", 0.6851, 0.2784, 0.581], ["O", 0.3046, 0.3931, 0.4068], ["B", 0.278, 0.6576, 0.6078], ["O", 0.5665, 0.0615, 0.756], ["O", 0.2986, 0.1903, 0.0271], ["O", 0.6339, 0.6799, 0.8339], ["N", 0.1924, 0.5639, 0.0892], ["Si", 0.3121, 0.5305, 0.4099], ["O", 0.2263, 0.9527, 0.378], ["Si", 0.3907, 0.4977, 0.8549], ["Si", 0.1147, 0.5646, 0.9668], ["N", 0.0296, 0.921, 0.4338], ["O", 0.9821, 0.0999, 0.3543], ["N", 0.8185, 0.2248, 0.4505], ["N", 0.8024, 0.5861, 0.1215]]}, "structure_after_r2scan": {"lattice_angstrom": [[11.798, -0.132, 0.168], [-0.132, 12.088, -0.053], [0.168, -0.053, 11.905]], "sites_fractional": [["B", 0.5516, 0.0333, 0.0815], ["Si", 0.3517, 0.2751, 0.3653], ["Si", 0.6254, 0.7505, 0.3084], ["O", 0.7093, 0.9124, 0.6895], ["O", 0.5101, 0.7379, 0.0062], ["O", 0.176, 0.7755, 0.4552], ["B", 0.2774, 0.045, 0.3458], ["O", 0.1139, 0.7623, 0.2387], ["N", 0.3319, 0.8599, 0.1035], ["O", 0.1745, 0.6386, 0.8712], ["Si", 0.0466, 0.8381, 0.1525], ["Si", 0.267, 0.1777, 0.1578], ["O", 0.4191, 0.1949, 0.8326], ["N", 0.1325, 0.108, 0.6792], ["Si", 0.2809, 0.7075, 0.8216], ["Si", 0.5176, 0.7246, 0.8698], ["B", 0.1668, 0.8928, 0.461], ["O", 0.3446, 0.4848, 0.9864], ["Si", 0.6404, 0.4483, 0.7855], ["O", 0.0287, 0.9565, 0.2212], ["Si", 0.425, 0.1887, 0.9669], ["Si", 0.4334, 0.1363, 0.4839], ["N", 0.5165, 0.4318, 0.858], ["B", 0.3068, 0.5477, 0.0738], ["N", 0.914, 0.7901, 0.1176], ["N", 0.6967, 0.9543, 0.9127], ["O", 0.26, 0.7251, 0.6865], ["O", 0.6597, 0.4551, 0.2479], ["Si", 0.8754, 0.6657, 0.0467], ["N", 0.5027, 0.8558, 0.8172], ["N", 0.3069, 0.1409, 0.4114], ["Si", 0.8052, 0.2143, 0.6028], ["N", 0.7788, 0.9525, 0.1177], ["O", 0.9998, 0.5435, 0.2332], ["O", 0.9911, 0.6119, 0.9977], ["Si", 0.1693, 0.3736, 0.798], ["O", 0.7952, 0.0976, 0.6594], ["N", 0.292, 0.0482, 0.2176], ["N", 0.0891, 0.4333, 0.9041], ["O", 0.3815, 0.5916, 0.147], ["O", 0.7255, 0.3415, 0.8003], ["B", 0.8021, 0.4158, 0.8523], ["Si", 0.6347, 0.9769, 0.4128], ["O", 0.4253, 0.5683, 0.3375], ["O", 0.5389, 0.9275, 0.1273], ["Si", 0.4745, 0.8085, 0.1143], ["B", 0.9902, 0.377, 0.9581], ["B", 0.4362, 0.6265, 0.2404], ["N", 0.758, 0.5253, 0.828], ["B", 0.2481, 0.8446, 0.0082], ["B", 0.0187, 0.2948, 0.6014], ["Si", 0.056, 0.3008, 0.1768], ["O", 0.6548, 0.6381, 0.3743], ["O", 0.7005, 0.0204, 0.2991], ["O", 0.889, 0.932, 0.5916], ["O", 0.722, 0.9975, 0.5082], ["O", 0.8459, 0.5282, 0.3647], ["O", 0.1496, 0.3927, 0.2115], ["B", 0.7051, 0.0239, 0.1862], ["O", 0.8877, 0.3774, 0.9115], ["O", 0.5174, 0.0425, 0.4377], ["B", 0.8112, 0.8436, 0.1611], ["B", 0.6483, 0.4046, 0.5711], ["O", 0.9606, 0.292, 0.2771], ["O", 0.2879, 0.4456, 0.7811], ["O", 0.1313, 0.1896, 0.1731], ["B", 0.7486, 0.9531, 0.0045], ["B", 0.9618, 0.9307, 0.5142], ["N", 0.1108, 0.3196, 0.6748], ["B", 0.7299, 0.3103, 0.4667], ["B", 0.1467, 0.2129, 0.7241], ["N", 0.5053, 0.7284, 0.2286], ["O", 0.4792, 0.0712, 0.0054], ["O", 0.4913, 0.294, 0.0136], ["O", 0.417, 0.1336, 0.6182], ["Si", 0.9465, 0.2204, 0.3904], ["O", 0.5992, 0.8479, 0.3983], ["Si", 0.6252, 0.9434, 0.7933], ["O", 0.9912, 0.6606, 0.394], ["B", 0.0126, 0.9935, 0.3292], ["B", 0.7398, 0.6357, 0.8683], ["N", 0.4062, 0.6377, 0.83], ["Si", 0.4408, 0.0955, 0.7447], ["Si", 0.7107, 0.5178, 0.3565], ["O", 0.9083, 0.2916, 0.6476], ["O", 0.6362, 0.0948, 0.1284], ["B", 0.1628, 0.02, 0.6287], ["O", 0.1358, 0.8509, 0.0409], ["B", 0.943, 0.5794, 0.3287], ["B", 0.5492, 0.3852, 0.971], ["O", 0.8056, 0.701, 0.9346], ["B", 0.7681, 0.9855, 0.6157], ["N", 0.3051, 0.5772, 0.535], ["B", 0.3095, 0.9518, 0.1645], ["O", 0.7361, 0.7926, 0.2338], ["O", 0.6093, 0.4682, 0.6526], ["N", 0.6816, 0.4169, 0.457], ["O", 0.033, 0.2616, 0.4891], ["Si", 0.122, 0.6997, 0.3593], ["O", 0.471, 0.2599, 0.434], ["O", 0.3448, 0.2636, 0.2293], ["Si", 0.7025, 0.4901, 0.1216], ["O", 0.3569, 0.9935, 0.7863], ["O", 0.9965, 0.3257, 0.0603], ["O", 0.1862, 0.9285, 0.5773], ["N", 0.198, 0.5823, 0.3296], ["Si", 0.1352, 0.5254, 0.2149], ["N", 0.6415, 0.4324, 0.02], ["O", 0.1928, 0.2427, 0.8272], ["N", 0.2962, 0.8302, 0.8945], ["B", 0.3895, 0.8977, 0.8339], ["O", 0.6816, 0.2869, 0.5865], ["O", 0.3007, 0.3922, 0.4016], ["B", 0.2811, 0.6541, 0.6049], ["O", 0.5695, 0.0594, 0.7557], ["O", 0.3001, 0.1809, 0.0275], ["O", 0.6385, 0.6782, 0.831], ["N", 0.1871, 0.5682, 0.0862], ["Si", 0.3073, 0.5285, 0.4048], ["O", 0.245, 0.9445, 0.381], ["Si", 0.391, 0.4971, 0.8566], ["Si", 0.1108, 0.5616, 0.9645], ["N", 0.0402, 0.9297, 0.4297], ["O", 0.9655, 0.0939, 0.3501], ["N", 0.8144, 0.2325, 0.4528], ["N", 0.7972, 0.586, 0.1294]]}, "run_times": ["r²SCAN and HSE06 on the channel's crystal in our DFT code (4 atoms): 11 s on 16 vCPUs (Intel Xeon).", "melt, quench and vibrations of the glass with PET-MAD, 6 runs (126 atoms): 2,983 to 3,091 s each on 4 vCPUs (AMD EPYC).", "r²SCAN relaxation of the glass in our DFT code, 6 runs (126 atoms): 103 to 476 s each on 16 vCPUs (AMD EPYC).", "levels of the glass in our DFT code, once with HSE06 and twice with dielectric-dependent PBE0, 6 runs (126 atoms): 282 to 423 s each on 16 vCPUs (AMD EPYC, Intel Xeon).", "melt and quench of the insulator on the channel with PET-MAD, 10 runs (312 atoms): 1,019 to 1,693 s each on 16 vCPUs (AMD EPYC, Intel Xeon).", "r²SCAN relaxation of the stack in our DFT code, 10 runs (402 atoms): 353 to 1,371 s each on 16 vCPUs (AMD EPYC, Intel Xeon)."]}